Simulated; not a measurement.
{"property": "formation energy and charge levels of a defect in a 2D semiconductor or insulator", "host": "monolayer GaS (GaSe type)", "formula": "GaS", "defect": "As on a site of S", "symbol": "As_S", "series": ["Atoms on a site of S, in monolayer GaS, with what is put in changing", "Monolayers with As on the site of an anion, with the host changing"], "method": "Plane-wave PAW DFT in our DFT code, on a free-standing monolayer that repeats only in its plane, with no symmetry and no vibrations. r²SCAN+rVV10 made 56 rough relaxations in a cell of 48 sites at one k-point, from different sites, remade bonds, random moves and net spins, and from the lowest neutral shapes among 120 relaxations in the learned potential PET-MAD and in another. r²SCAN+rVV10 relaxed the lowest few at each charge in the main cell of 144 sites at Γ, and HSE06, which has no dispersion here, relaxed the lowest few of those, and each charge's shape at the next. r²SCAN+rVV10 also tried HSE06's lowest. rev-vdW-DF2 relaxed only r²SCAN+rVV10's lowest, or failing that HSE06's. Each of these three functionals has its own lattice, which is held. Forces were brought under 0.025 eV/Å. The charges from −2 to +2 were tried. The screened hybrid is a single point on HSE06's structure. It is r²SCAN with a share of exact exchange that follows the sheet's calculated screening, from 15% at short range to 100% at long range. Spin–orbit coupling is only in the values that name it, which are single points with any moment along the normal. Each listed charge's lowest state in the main cell was tested by our DFT code's search for lower electronic states. A charged cell is corrected to a lone defect by our own form of the dielectric-slab correction (after Komsa and others, Phys. Rev. X 4, 031044), with r²SCAN+rVV10's static polarisabilities and the far atoms' potentials.", "lab_check_and_known_error": "This kind missed its lab check for levels, sites and ionisation energies, and passed it for the type of doping. The levels were measured by tunnelling in Mo and W dichalcogenides on substrates, while these sheets are free, and are themselves uncertain by 0.1 to 0.35 eV. With spin–orbit shifts added, HSE06's one-electron levels missed 21 measured depths by 0.30 eV on average (14% of the gap, against a mark of 10%), mostly by being shallower, and ordered 87% of clearly different pairs rightly. Its charge transition levels missed 12 by 0.29 eV (15%), the screened hybrid's by 0.27 (14%), and both ordered only 55% rightly. HSE06 had the measured type of doping in 24 of 26 cases, and the site, shape or spin in 10 of 14, some of them measured on thicker crystals, and two hosts' ionisation energies missed by 3% on average. Before doubtful measurements were set aside those were 25 of 29, 10 of 15 and, for three hosts, 6%. No formation energy was checked against a measurement. In r²SCAN+rVV10, and mostly in Mo and W dichalcogenides, a cell about twice as large moved formation energies and levels by 0.02 eV on average (under 1% of the mean energy or gap), though a shallow carrier's can move by 0.2. In that functional VASP repeated 49 formation energies to 0.02 eV on average (0.7% of their mean size), and 99 levels to under 0.01 eV (0.3% of the gap). In 59 cases from across this kind, a search with three times the starts found an HSE06 state that was over 0.1 eV lower (4% of a typical gap) at 10 of 195 charges, by up to 0.85 eV, though at none in a Mo or W dichalcogenide.", "definitions": "A defect counts as named while its guests stay near their sites and no other atom leaves its own by most of a bond. Other defects of the same atoms, such as swaps, weren't searched in full. Charge transition levels are thermodynamic, between the lowest shapes and spins found at each charge, and include the weakly screened energy of charging a sheet in vacuum. Of the band gaps, only the screened hybrid's and G₀W₀'s have that energy too, so a level just beyond another method's edge (a negative depth) can be inside a free sheet's gap. The screened hybrid's depths can be a few tenths of an eV too large, as its gap is mostly wider than G₀W₀'s and lacks spin–orbit coupling. A substrate or a dielectric would narrow the gap, and make donors and acceptors shallower. A carrier spreads over the cell if its mean weight on the outer half of the atoms is over 60% of that on all. A charge that is only such a carrier isn't counted, and a method that doesn't hold a charge has no value for its levels. A defect that is positive at mid-gap acts as a donor, and one that is negative as an acceptor, while a neutral one may still be a deep trap. There two charges are given where a level lies within 0.1 eV, and a neutral defect's spread carrier counts as given up. The screening length is 2π times the in-plane polarisability. One-electron levels are Kohn–Sham eigenvalues above that method's valence band, aligned by the far atoms with no charge correction. They're among the ten bands on either side of the last filled one, less those that spread over the cell. Without spin or spin–orbit coupling each holds two electrons. HSE06's solid reservoirs have r²SCAN+rVV10's cells, which are scaled to its own minimum unless they hold layers, chains or molecules. In a limit that is rich in one of the host's elements, the monolayer sets the other's, and no further compound is considered. A method in which the monolayer is unstable against its elements has no such limits. Heights count from the bent sheet, and nearest atoms are in Å from the defect's middle, with z along the normal. Moments are Hirshfeld's. A small v is a vacancy.", "notes": ["At the charge +2, r²SCAN+rVV10 didn't hold a further hole at the defect.", "At the charge -2, r²SCAN+rVV10 didn't hold a further electron at the defect.", "In HSE06 the charge +1 is stable over less than 0.15 eV, which is within the method's error."], "host_values": {"lattice_constants_Å": {"HSE06": [3.598], "r²SCAN+rVV10": [3.577], "rev-vdW-DF2": [3.61]}, "bonds_in_HSE06_Å": {"Ga–S": [2.33], "Ga–Ga": [2.46]}, "band_gap_eV": {"HSE06": 3.24, "screened hybrid": 4.29, "r²SCAN+rVV10": 2.81, "rev-vdW-DF2": 2.43, "r²SCAN+rVV10 with spin–orbit coupling": 2.8, "G₀W₀ from r²SCAN, on HSE06's structure": 4.25}, "valence_band_from_the_vacuum_eV": {"HSE06": -6.78, "screened hybrid": -7.34, "r²SCAN+rVV10": -6.49, "rev-vdW-DF2": -6.45, "r²SCAN+rVV10 with spin–orbit coupling": -6.49}, "static_screening_length_in_r²SCAN+rVV10_Å": 32.8, "carriers_trapped_by_the_perfect_sheet": {"about": "In the same cells and methods, the sheet with no defect was searched for a pair of holes or of electrons that traps itself, from joined atoms and broken bonds, and in HSE06 for a single carrier, from a few distortions. A positive depth means that they are lower trapped than in the band, and a negative one that the state is metastable. No barrier to trapping was calculated, and none of this was checked against a measurement.", "states": [{"carriers": "two electrons", "structure_in_HSE06": "Of the host's atoms, these have drawn together: Ga–Ga from 4.36 to 2.71 Å. Of the host's atoms, these have drawn apart: Ga–S from 2.33 to 3.26 Å and Ga–S from 2.33 to 3.27 Å.", "transition": "(0/-2)", "below_the_conduction_band_eV": {"HSE06": -0.64, "screened hybrid": -0.13, "r²SCAN+rVV10": -0.77}}, {"carriers": "a hole", "structure_in_HSE06": "No bond is made or broken. The largest moment is 0.12 μB, on Ga.", "transition": "(+1/0)", "above_the_valence_band_eV": {"HSE06": -0.27, "screened hybrid": 0.25}}, {"carriers": "two holes", "structure_in_HSE06": "Of the host's atoms, these have drawn apart: Ga–Ga from 2.46 to 4.32 Å.", "transition": "(+2/0)", "above_the_valence_band_eV": {"HSE06": -0.43, "screened hybrid": 0.01, "r²SCAN+rVV10": -0.83}}]}, "formation_energy_eV_per_formula_unit": {"HSE06": -1.55, "r²SCAN+rVV10": -1.46, "rev-vdW-DF2": -1.28}}, "formation_energy_when_neutral_eV": {"from solid As (R-3m) and α-S": {"HSE06": 2.16, "r²SCAN+rVV10": 2.19, "rev-vdW-DF2": 2.08}, "on the two limits": "They are lower bounds, since a guest's own compounds with the host's elements may form first, which can raise them by several eV.", "Ga-rich, with As from solid As (R-3m)": {"HSE06": 0.61, "r²SCAN+rVV10": 0.72, "rev-vdW-DF2": 0.8}, "S-rich, with As from solid As (R-3m)": {"HSE06": 2.16, "r²SCAN+rVV10": 2.19, "rev-vdW-DF2": 2.08}}, "charge_with_the_Fermi_level_at_mid_gap": {"HSE06": "-1", "screened hybrid": "-1", "r²SCAN+rVV10": "-1", "rev-vdW-DF2": "-1"}, "charges_stable_within_the_gap": {"HSE06": [1, 0, -1], "screened hybrid": [1, 0, -1]}, "charge_transition_levels": [{"transition": "(+1/0)", "from_the_vacuum_eV": {"HSE06": -6.68, "screened hybrid": -6.77, "r²SCAN+rVV10": -6.58, "rev-vdW-DF2": -6.54, "r²SCAN+rVV10 with spin–orbit coupling": -6.58}, "above_the_valence_band_eV": {"HSE06": 0.09, "screened hybrid": 0.57, "r²SCAN+rVV10": -0.09, "rev-vdW-DF2": -0.09, "r²SCAN+rVV10 with spin–orbit coupling": -0.09}, "below_the_conduction_band_eV": {"HSE06": 3.14, "screened hybrid": 3.73, "r²SCAN+rVV10": 2.9, "rev-vdW-DF2": 2.52, "r²SCAN+rVV10 with spin–orbit coupling": 2.89}}, {"transition": "(0/-1)", "from_the_vacuum_eV": {"HSE06": -5.45, "screened hybrid": -5.46, "r²SCAN+rVV10": -5.43, "rev-vdW-DF2": -5.55, "r²SCAN+rVV10 with spin–orbit coupling": -5.43}, "above_the_valence_band_eV": {"HSE06": 1.33, "screened hybrid": 1.87, "r²SCAN+rVV10": 1.06, "rev-vdW-DF2": 0.9, "r²SCAN+rVV10 with spin–orbit coupling": 1.06}, "below_the_conduction_band_eV": {"HSE06": 1.91, "screened hybrid": 2.42, "r²SCAN+rVV10": 1.74, "rev-vdW-DF2": 1.53, "r²SCAN+rVV10 with spin–orbit coupling": 1.74}}], "agreement_of_the_methods": "HSE06, r²SCAN+rVV10 and rev-vdW-DF2 agree on the sign of the formation energy from the elements, and span 0.11 eV, or 5% of the largest. HSE06, screened hybrid, r²SCAN+rVV10 and rev-vdW-DF2 agree on its charge at mid-gap. From the vacuum, the 4 functionals' (+1/0) levels span 0.23 eV, or 7% of HSE06's gap. From the vacuum, the 4 functionals' (0/-1) levels span 0.12 eV, or 4% of HSE06's gap.", "states": [{"charge": 1, "method": "HSE06", "net_spin_μB": 0, "structure": "One As lies 0.29 Å inwards from a site of S, with 3 Ga at 2.38 Å.", "Bader_charges_e": ["As -0.48"], "one_electron_levels_in_the_gap_eV": {"HSE06": ["0.76: empty, 36% on As, 35% on Ga, 29% on S"], "r²SCAN+rVV10 with spin–orbit coupling": ["0.39 (×2): empty"]}, "charge_correction_eV": 0.8, "nearest_atoms": ["As 0.00 0.00 2.06", "Ga 0.00 -2.26 1.32", "Ga -1.96 1.13 1.32", "Ga 1.96 1.13 1.31", "S 3.69 0.00 2.32", "S 1.85 3.19 2.32", "S -1.85 3.19 2.32", "S -3.69 0.00 2.32", "S 1.84 -3.20 2.32", "S -1.84 -3.20 2.32"]}, {"charge": 0, "method": "HSE06", "net_spin_μB": 1, "structure": "One As lies on a site of S, with 3 Ga at 2.40 Å.", "largest_moments_μB": ["As 0.52"], "Bader_charges_e": ["As -0.57"], "one_electron_levels_in_the_gap_eV": {"HSE06": ["0.00 (×2): up, filled, 63% on S, 36% on Ga", "0.26: up, filled, 41% on S, 37% on Ga, 23% on As", "0.04 (×2): down, filled, 59% on S, 37% on Ga", "1.35: down, empty, 44% on As, 36% on Ga, 20% on S"], "r²SCAN+rVV10 with spin–orbit coupling": ["0.01 (×2): filled", "0.03: filled", "0.24: filled", "0.86: empty"]}, "nearest_atoms": ["As 0.00 0.00 2.32", "Ga 0.00 -2.19 1.33", "Ga 1.89 1.09 1.33", "Ga -1.89 1.09 1.33", "S -1.84 3.19 2.34", "S 3.68 0.00 2.34", "S 1.84 3.19 2.34", "S -3.68 0.00 2.34", "S 1.84 -3.19 2.34", "S -1.84 -3.19 2.34"]}, {"charge": -1, "method": "HSE06", "net_spin_μB": 0, "structure": "One As lies 0.35 Å outwards from a site of S, with 3 Ga at 2.41 Å.", "Bader_charges_e": ["As -0.64"], "one_electron_levels_in_the_gap_eV": {"HSE06": ["0.20 (×2): filled, 51% on S, 38% on Ga, 11% on As", "0.61: filled, 38% on Ga, 31% on As, 31% on S"], "r²SCAN+rVV10 with spin–orbit coupling": ["0.19 (×4): filled", "0.57 (×2): filled"]}, "charge_correction_eV": 0.79, "nearest_atoms": ["As 0.00 0.00 2.74", "Ga 0.00 -2.00 1.39", "Ga -1.73 1.00 1.39", "Ga 1.73 1.00 1.39", "S -1.83 3.17 2.35", "S 1.83 -3.17 2.34", "S 1.83 3.17 2.34", "S -1.83 -3.17 2.35", "S -3.66 0.00 2.35", "S 3.66 0.00 2.34"]}], "run_times": ["r²SCAN+rVV10 single point in our DFT code (48 atoms): 14 s on 4 vCPUs (AMD EPYC).", "r²SCAN+rVV10 rough relaxations of the search, up to eight in turn, in our DFT code, 15 runs (48 atoms): 36 to 1,354 s each on 4 vCPUs (AMD EPYC, Intel Xeon).", "relaxations with a learned potential, and not DFT (48 atoms): 9 s on one shared H100.", "relaxations with the learned potential PET-MAD, and not DFT (48 atoms): 73 s on 16 vCPUs (AMD EPYC).", "r²SCAN+rVV10 single point in our DFT code, 5 runs (144 atoms): 38 to 178 s each on 16 vCPUs (AMD EPYC, AMD EPYC 9755, Intel Xeon).", "r²SCAN+rVV10 relaxation in our DFT code, 6 runs (144 atoms): 136 to 475 s each on 16 vCPUs (AMD EPYC, Intel Xeon).", "HSE06 single point in our DFT code (144 atoms): 14 s on one H200.", "HSE06 relaxation in our DFT code, 7 runs (144 atoms): 13 to 29 s each on one H100.", "HSE06 search for a lower electronic state in our DFT code, 3 runs (144 atoms): 32 to 49 s each on one H100.", "r²SCAN+rVV10 search for a lower electronic state in our DFT code, 3 runs (144 atoms): 455 to 763 s each on 16 vCPUs (Intel Xeon).", "screened hybrid single point in our DFT code (144 atoms): 35 s on one H200.", "screened hybrid single point with a search for a lower electronic state in our DFT code, 3 runs (144 atoms): 49 to 114 s each on one H100.", "rev-vdW-DF2 single point in our DFT code (144 atoms): 43 s on 16 vCPUs (AMD EPYC).", "rev-vdW-DF2 relaxation with a search for a lower electronic state in our DFT code, 3 runs (144 atoms): 131 to 371 s each on 16 vCPUs (AMD EPYC 9755, Intel Xeon).", "r²SCAN+rVV10 spin–orbit single point in our DFT code (144 atoms): 12 s on one H200.", "r²SCAN+rVV10 spin–orbit single point with a search for a lower electronic state in our DFT code, 3 runs (144 atoms): 14 to 39 s each on one H100."]}